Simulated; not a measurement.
{"formula": "CoRhSb2", "space_group": "Pnnm", "property": "magnetic ground state among collinear orders", "method": {"name": "r²SCAN", "program": "dft", "known_error": "On metals of V to Ni other than oxides and halides in our tests, it told rightly whether a magnet has a net moment or is an antiferromagnet in 82 of 96, made strong magnets' net moments 14% too large on average, and gave moments to 13 of 22 that have no magnetic order. Its competing phases and elements may have used any of our builds. Put on one zero, their energies agreed within 0.13 meV per atom in nine of ten, but about one magnetic run in fifty ended in another state."}, "notes": ["The moments are spins alone, and a site's is that within a sphere whose radius is about 0.4 of its atom's shortest bond.", "The values with spin–orbit coupling rest on a further run, with no atom moved and the spins started along c. All the others leave it out.", "r²SCAN puts the magnetic metals Cr, Fe and Co too low in energy beside many of their compounds, so one that has been made can seem unstable, most of all where that element is among its competing phases.", "Plain r²SCAN's moments in the antiferromagnetic metals that we tested were about right where the measured ones are large, but 1 to 2 μB too high where those are about 2 μB or less. Plain r²SCAN also gives moments, small or large, to many metals that have no magnetic order."], "caution": "Some of these results are doubtful; see the notes after them.", "structure": {"cell": {"a": 5.411, "b": 6.812, "c": 3.945}, "sites": [["Co", "2a", 0, 0, 0], ["Rh", "2d", 0, 0.5, 0.5], ["Sb", "4g", 0.2588, 0.336, 0]], "relaxed_in": "r²SCAN", "starting_structure": "a calculated one from the Open Quantum Materials Database"}, "values": {"magnetic_order": "antiferromagnetic", "kind_of_order_is_decided_in_this_method": true, "net_moment_μB_per_formula_unit": 0.0, "site_moments_μB": {"Co": [1.01, -1.01], "Rh": [0.06, -0.06]}, "with_spin_orbit": {"sizes_of_spin_moments_μB": {"Co": 0.97}}, "without_it_on_the_same_k_points": {"sizes_of_spin_moments_μB": {"Co": 0.96}}, "list_of_orders": [{"order": "the ground state's order (spins opposed in all of the Co–Co pairs at 3.93 Å, half at 4.76 Å, none at 5.37 Å and all at 6.82 Å)", "energy_meV_per_magnetic_atom": -16.1}, {"order": "spins opposed in all of the Co–Co pairs at 3.93 Å, half at 4.76 Å, all at 5.37 Å and none at 6.82 Å", "energy_meV_per_magnetic_atom": -13.5}, {"order": "spins opposed in all of the Co–Co pairs at 3.93 Å, half at 4.76 Å, all at 5.37 Å and all at 6.82 Å", "energy_meV_per_magnetic_atom": -10.5}, {"order": "spins opposed in all of the Co–Co pairs at 3.93 Å, half at 4.76 Å, none at 5.37 Å and half at 6.82 Å", "energy_meV_per_magnetic_atom": -9.3}, {"order": "parallel spins (0.2 μB on Co)", "energy_meV_per_magnetic_atom": 0}]}, "ground_state": {"method": "r²SCAN", "program": "dft", "energy_above_hull_meV_per_atom": 128}, "notes_on_the_results": {"notes": ["By their coarse meshes of k-points, the list's energies can be several meV off.", "Spins are opposed in all of the Co–Co pairs at 3.95 Å and in half at 4.78 Å. The spins form alternating (011) layers, 3.4 Å apart.", "This is the lowest state found from 11 collinear starts. The list's distances and energies, per Co, are from rougher runs with fewer k-points, on the structure relaxed from parallel spins. With the two compared states relaxed and with the full k-points, this state lies 21 meV per Co below parallel spins. The list leaves out further states, from −3.7 up."]}}